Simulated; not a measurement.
{"material": "amorphous As₁₀Se₇₆S₁₄", "family": "infrared chalcogenide glasses", "design": {"base": "Se", "second": "S", "second_percent": 14, "third": "As", "third_percent": 10, "fourth": null, "fourth_percent": 0}, "nominal_atomic_percent": {"As": 10.0, "S": 14.0, "Se": 76.0}, "method": "One cell of this glass, which learned potentials quenched from the melt and DFT then relaxed. One cell's values scatter about the glass's. The melts were cooled under a load, which was chosen to bring six trial glasses near their measured densities. So fast a quench leaves more disorder than a real glass has, and the composition may really crystallise or unmix. VASP then calculated the cells in r²SCAN+rVV10 at one k-point, without spin. A cell counts as relaxed if no force is over 0.15 eV/Å. A learned potential proposes how the ions follow a strain or a field, and directions in which it slides are pinned. That can leave one cell's modulus a fifth too high. The moduli are Voigt's averages, an upper bound. Neighbours are counted within 0.4 Å of the sum of their covalent radii but not across four-membered rings, and their means are over the atoms. The mean bond length averages each kind of bond's median. The formation energy is from the elements' crystals and molecules, whose runs had their own cutoff and k-meshes, with no correction. The electrons' responses are plain r²SCAN's. The spectrum is of independent electrons on a finer mesh, with the empty bands raised by HSE06's shift. Tauc's line is fitted where α is 100,000 to 400,000 per cm. The index is at 1550 nm, from that spectrum alone. The index leaves out the defects' absorption, below the Tauc gap or under 0.25 eV in r²SCAN. A nearly gapless cell's index can be a fifth from the others'.", "check_against_measurements": {"summary": "Against measurements on chalcogenide films and glasses, this method's mean error, and its root-mean-square error in a change, were: density 3% low and 4% (32 cases, and 1 with no value); Young's modulus 14% low and 20% (32 cases); index 7% high and 11% (18 cases); dielectric constant κ 4% high and 24% (8 cases, and 2 with no value); Tauc gap 22% low and 29% (27 cases). Over amorphous materials of all sorts, they were 1% high and 2% for 50 bond lengths, and 1% high and 13% for 53 coordination numbers. Between like materials the Tauc gap did no better than predicting no change. There were too few cases to judge dielectric constant κ. No formation energy or thermal conductivity was compared.", "properties": {"density": {"bar": "met", "least_change_taken_as_resolved": "10%"}, "Young's modulus": {"bar": "missed, with an error in a change of 20%, against a bar of 13% and 44% for predicting no change", "least_change_taken_as_resolved": "22%"}, "refractive index": {"bar": "missed, with an error in a change of 11%, against a bar of 3.5% and 22% for predicting no change", "least_change_taken_as_resolved": "13%"}, "mean bond length": {"bar": "missed, with an error in a change of 2.7% among films, against a bar of 2% and 22% for predicting no change", "least_change_taken_as_resolved": "4%"}, "mean coordination number": {"bar": "missed, with an error in a change of 13% (15% among films), against a bar of 10% and 69% for predicting no change", "least_change_taken_as_resolved": "17%"}}, "failed": {"Tauc gap, between like materials": "an error in a change of 29%, against a bar of 9% and 24% for predicting no change"}}, "atoms_in_the_cell": {"As": 10, "S": 14, "Se": 76}, "density_g_per_cm3": 3.968, "youngs_modulus_gpa": 12.275, "mean_coordination": 2.12, "mean_bond_length_angstrom": 2.339, "formation_energy_ev_per_atom": 0.07, "static_dielectric_constant": 9.711, "refractive_index": 2.671, "tauc_gap_ev": 1.365, "bulk_modulus_gpa": 10.316, "shear_modulus_gpa": 4.715, "electronic_dielectric_constant": 7.119, "hse06_gap_between_levels_at_gamma_ev": 0.856, "failures": [], "structure_from_the_learned_potential": {"cubic_cell_side_angstrom": 14.454, "positions_angstrom": {"As": [[0.133, 9.015, 2.483], [2.363, 7.287, 9.604], [4.383, 5.004, 8.374], [4.848, 6.032, 11.999], [10.363, 0.733, 1.361], [0.904, 11.024, 13.547], [10.461, 4.414, 8.39], [1.934, 3.126, 0.544], [13.564, 6.879, 6.67], [14.221, 1.281, 7.261]], "S": [[4.036, 3.991, 11.37], [2.224, 14.161, 14.258], [7.497, 0.427, 6.03], [11.828, 12.376, 7.346], [10.859, 2.179, 8.491], [10.116, 9.17, 0.258], [2.284, 0.988, 4.668], [4.682, 7.118, 9.087], [12.125, 11.532, 2.175], [10.829, 1.565, 6.504], [2.157, 5.217, 8.695], [0.518, 4.219, 11.593], [1.785, 1.899, 8.077], [3.161, 3.483, 2.398]], "Se": [[7.445, 0.81, 3.781], [1.591, 1.114, 10.154], [13.053, 10.369, 13.66], [7.655, 4.041, 4.991], [13.771, 3.257, 5.969], [7.666, 12.368, 8.722], [11.194, 12.644, 3.82], [4.433, 9.981, 12.533], [11.656, 8.661, 4.41], [0.406, 0.046, 5.24], [3.418, 12.584, 0.688], [12.471, 8.335, 9.278], [0.107, 1.748, 1.418], [6.919, 11.357, 6.73], [0.906, 6.546, 5.084], [2.606, 6.881, 12.011], [7.421, 1.017, 13.762], [10.515, 8.061, 10.547], [5.535, 3.147, 5.717], [11.667, 13.221, 9.336], [7.921, 8.377, 8.55], [11.251, 4.582, 10.705], [2.457, 9.382, 1.958], [4.546, 0.018, 8.749], [5.129, 7.083, 1.096], [4.837, 5.16, 14.263], [8.249, 8.702, 2.912], [2.382, 7.916, 6.297], [9.532, 14.222, 6.466], [13.504, 11.863, 10.242], [6.841, 10.112, 1.565], [11.715, 6.443, 5.186], [4.241, 5.036, 5.925], [6.545, 2.561, 1.437], [11.07, 3.016, 1.009], [0.632, 12.359, 8.608], [8.4, 6.016, 0.008], [10.549, 10.5, 7.614], [3.408, 13.078, 7.188], [6.81, 7.593, 4.375], [11.793, 0.414, 3.266], [10.07, 10.316, 11.246], [8.112, 5.599, 12.162], [8.056, 4.624, 8.842], [11.727, 13.982, 14.198], [3.13, 10.638, 10.679], [7.949, 12.144, 1.574], [9.437, 3.678, 11.887], [3.344, 7.281, 2.609], [0.704, 13.292, 12.778], [5.448, 1.012, 12.574], [14.147, 2.232, 10.925], [4.458, 1.718, 2.011], [12.982, 3.195, 2.368], [5.697, 2.631, 10.88], [6.378, 13.414, 2.895], [0.958, 5.308, 0.499], [1.006, 9.919, 11.402], [13.556, 4.798, 7.89], [3.858, 13.884, 5.085], [13.853, 6.674, 10.141], [5.987, 9.407, 7.626], [7.898, 6.36, 7.262], [6.842, 5.438, 3.321], [8.764, 9.761, 13.097], [1.895, 10.134, 5.67], [5.697, 12.776, 9.884], [5.124, 11.946, 13.603], [13.782, 4.692, 13.395], [14.436, 10.905, 6.761], [8.657, 14.039, 12.0], [13.69, 8.389, 0.278], [9.883, 9.858, 5.472], [10.763, 0.489, 12.294], [14.332, 11.408, 2.474], [10.525, 6.984, 0.082]]}}, "structure_relaxed_by_dft": {"cubic_cell_side_angstrom": 14.444, "positions_angstrom": {"As": [[0.355, 9.273, 2.604], [2.858, 7.436, 9.455], [3.787, 4.604, 8.199], [5.078, 5.798, 11.781], [10.329, 0.606, 1.304], [0.925, 11.08, 13.789], [10.087, 4.142, 8.186], [1.957, 3.207, 0.433], [13.471, 6.86, 6.511], [14.24, 1.286, 7.173]], "S": [[3.927, 3.886, 11.296], [2.333, 14.225, 14.246], [7.413, 0.237, 6.047], [11.701, 12.163, 7.397], [10.709, 1.955, 8.421], [10.263, 9.252, 0.498], [2.387, 0.94, 4.7], [4.866, 6.547, 8.797], [12.343, 11.642, 2.14], [10.765, 1.275, 6.469], [1.794, 5.562, 8.735], [0.044, 4.572, 11.317], [1.805, 1.976, 7.998], [3.159, 3.598, 2.308]], "Se": [[7.325, 0.735, 3.868], [1.473, 1.327, 10.111], [13.117, 10.289, 13.726], [7.332, 3.956, 5.115], [13.742, 3.172, 5.762], [7.636, 12.59, 8.908], [11.447, 12.733, 3.826], [4.496, 9.974, 12.68], [11.609, 8.874, 4.314], [0.396, 0.129, 5.094], [3.514, 12.654, 0.722], [12.817, 8.209, 9.599], [0.136, 1.831, 1.364], [6.946, 11.285, 7.016], [0.918, 6.672, 4.997], [3.065, 7.056, 11.885], [7.541, 1.27, 13.744], [10.927, 7.925, 10.9], [5.237, 2.937, 5.672], [11.497, 13.174, 9.327], [8.084, 8.11, 8.668], [11.082, 4.454, 10.431], [2.737, 9.358, 2.212], [4.317, 14.382, 8.808], [5.2, 6.94, 1.046], [4.904, 5.093, 14.11], [8.087, 8.624, 3.111], [2.425, 8.047, 6.157], [9.457, 13.934, 6.377], [13.377, 12.03, 10.273], [6.847, 10.034, 1.592], [11.72, 6.604, 4.882], [3.728, 4.694, 5.778], [6.599, 2.673, 1.512], [11.074, 2.799, 0.584], [0.538, 12.527, 8.605], [8.59, 6.079, 0.2], [10.589, 10.216, 7.716], [3.293, 12.918, 7.22], [6.487, 7.494, 4.348], [11.862, 0.532, 3.174], [10.223, 10.19, 11.378], [8.347, 5.885, 12.312], [7.747, 4.44, 8.746], [11.54, 13.659, 14.11], [3.375, 10.622, 10.703], [8.031, 12.013, 1.673], [9.325, 3.795, 11.824], [3.22, 7.032, 2.36], [0.762, 13.277, 12.871], [5.432, 1.076, 12.805], [13.958, 2.502, 10.668], [4.506, 1.838, 2.098], [12.851, 3.249, 2.067], [5.467, 2.376, 10.847], [6.381, 13.29, 2.893], [0.957, 5.395, 0.275], [1.101, 10.193, 11.33], [13.229, 4.686, 7.52], [3.803, 13.691, 5.092], [0.2, 7.894, 11.055], [6.166, 9.356, 8.044], [7.819, 6.218, 7.19], [6.617, 5.276, 3.3], [8.921, 9.704, 13.268], [1.802, 10.261, 5.621], [5.622, 12.851, 10.029], [5.199, 12.01, 13.625], [13.605, 4.793, 13.324], [14.358, 10.984, 6.814], [8.6, 14.264, 11.843], [13.944, 8.398, 0.4], [9.796, 9.813, 5.553], [10.797, 0.433, 12.234], [0.146, 11.659, 2.258], [10.7, 7.048, 0.46]]}}, "run_times": ["melt and quench on a learned NEP in LAMMPS, and an anneal on PET-MAD-S 1.6, 6 runs (100 atoms): 787 to 885 s each on 4 vCPUs (Intel Xeon).", "r²SCAN+rVV10 relaxation in VASP, 6 runs (100 atoms): 703 to 8,028 s each on 16 vCPUs (AMD EPYC, Intel Xeon).", "r²SCAN response to a field in VASP, with no result: 177 s on 16 vCPUs (AMD EPYC).", "r²SCAN+rVV10 elastic constants in VASP, 6 runs (100 atoms): 784 to 10,342 s each on 16 vCPUs (AMD EPYC, Intel Xeon).", "HSE06 levels in VASP, 4 runs (100 atoms): 215 to 1,399 s each on 16 vCPUs (AMD EPYC, Intel Xeon).", "r²SCAN optical spectrum in VASP, 4 runs (100 atoms): 638 to 3,190 s each on 16 vCPUs (AMD EPYC, Intel Xeon).", "r²SCAN response to a field in VASP, 3 runs (100 atoms): 2,208 to 4,276 s each on 16 vCPUs (AMD EPYC).", "r²SCAN+rVV10 force constants in VASP, 3 runs (100 atoms): 806 to 933 s each on 16 vCPUs (AMD EPYC, Intel Xeon)."]}